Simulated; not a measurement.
{"material": "Fm-3m LaS(100) on Pnma Ni₂Si(001)", "family": "joints between two conductors", "design": {"substrate": "Ni2Si", "film": "LaS", "fit": 1}, "method": "One abrupt interface between two stoichiometric slabs in vacuum, at 0 K, with the film strained to the substrate. Each crystal was relaxed beforehand in r²SCAN+rVV10 in VASP. The learned potential PET-MAD ranked its faces and endings, and with D3 chose the arrangement, and but for a ferromagnet set the film's thinning and inner displacements and each slab's far face, which DFT holds as they are. r²SCAN+rVV10 in our DFT code (PAW, 480 eV, dipole correction) relaxed up to 6 Å on each side of the interface, and the same atoms of each slab alone, for up to three pairs of endings. The values are those of the pair with the highest work of separation less what its two cuts cost in the potential.", "check_against_measurements": {"summary": "The works were compared with published values for 30 pairs. The 6 pairs of solid elements, whose values rest on estimated surface energies, were 0.27 J/m² off (root mean square), but the 24 of a metal on a carbide, nitride or boride, mostly measured as liquid drops and then raised by 28% (the median by which the solid metals' calculated surface energies exceed their liquids' measured surface tensions), were 1.3 J/m² too high on average, and their differences hardly beat predicting none (1.15 against 1.26 J/m²). The work functions of 41 faces, nearly all of elements, were 0.31 eV off, and 0.11 eV too low on average. Works between other compounds, and the distance, are unchecked. About a fifth of the library was added after this comparison: most of its magnets, ordered alloys and semimetals, every crystal of over 24 atoms, and those with Pr, Nd or a noble gas.", "properties": {"work of separation": {"bar": "missed, with an error in a change of 1.18 J/m², against a bar of 0.45 and 1.44 for predicting no change", "least_change_taken_as_resolved": "1.45 J/m²"}, "contact potential": {"bar": "missed, with an error in a change of 0.41 eV, against a bar of 0.30 and 0.82 for predicting no change", "least_change_taken_as_resolved": "0.45 eV"}}}, "warnings": ["Nothing tests whether the two crystals would react, or whether this interface could be grown. Other faces, endings or oxygen contents can give very different values."], "caution": "Some of these results are doubtful; see the notes after them.", "substrate": {"formula": "Ni2Si", "space_group": "Pnma", "lattice_lengths_A": [4.913, 3.698, 6.996], "face": "(001)", "cells_in_the_ending": 1, "outer_planes_before_relaxing": "Ni, Si at 0.6 Å, Ni at 1.0 Å, Ni at 1.9 Å", "bare_work_function_eV": 4.74}, "film": {"formula": "LaS", "space_group": "Fm-3m", "lattice_lengths_A": [5.866, 5.866, 5.866], "face": "(100)", "cells_in_the_ending": 1, "outer_planes_before_relaxing": "LaS, LaS at 2.9 Å", "bare_work_function_eV": 2.0}, "fit": "7 cells of LaS(100) on 7 of Ni₂Si(001), with [001] along [1-10], in 127.2 Å² and 224 atoms; the film is strained by +4.9% and +0.7% in the plane and −0.9% along its normal", "values": {"work_of_separation_J_per_m2": 2.18, "shortest_distance_across_A": 2.2, "contact_potential_eV": -2.74}, "standard_errors": {"work_of_separation_J_per_m2": 0.03, "contact_potential_eV": 0.08, "shortest_distance_across_A": 0.02}, "definitions": {"work_of_separation_J_per_m2": "The energy to part the interface into two relaxed slabs, with the film still strained.", "shortest_distance_across_A": "The shortest distance between an atom of the substrate and one of the film.", "contact_potential_eV": "The film's work function less the substrate's, on the bare faces that join.", "standard_errors": "Rough allowances for tied endings, a field in a slab or charge in r²SCAN's bands. They aren't statistical, and leave out the method's own error."}, "search": ["the learned potential PET-MAD, with D3's dispersion, relaxed 30 placings of 3 pairs of endings, and has a work of separation of 2.26 J/m² for this one", "Ni₂Si ends, before relaxing and in one cell of its face, in Ni, Si at 0.6 Å, Ni at 1.0 Å, Ni at 1.9 Å", "LaS ends, before relaxing and in one cell of its face, in LaS, LaS at 2.9 Å"], "other_endings": ["in the same DFT with Ni₂Si ending in Ni, Si at 0.4 Å, Ni at 1.0 Å, Ni at 1.6 Å, which ranks 0.06 J/m² behind: contact potential −2.58 eV and work of separation 2.12 J/m²", "in the same DFT with Ni₂Si ending in Si, Ni at 0.4 Å, Ni at 1.2 Å, Si at 1.6 Å, which ranks 0.38 J/m² behind: contact potential −3.00 eV and work of separation 1.87 J/m²", "another pair of endings ties with the first, in this ranking or in the potential's alone, so its values could have come first"], "bonding": "shortest distance across 2.20 Å (S–Ni, the film's atom first); contacts within 1.17 times their covalent radii and 0.7 Å of both atoms' shortest: S–Ni 3.9 per nm² at 2.20–2.34 Å, La–Ni 7.1 per nm² at 2.56–3.17 Å, La–Si 5.5 per nm² at 2.95–3.43 Å", "structure": {"cell_A": [[3.698, 4.913, 0.0], [-14.792, 14.739, 0.0], [0.0, 0.0, 38.4]], "symbols": "Ni Si Ni Ni Si Ni Ni Si Ni Ni Si Ni Ni Si Ni Ni Si Ni Ni Si Ni Ni Si Ni Ni Si Ni Ni Si Ni Ni Si Ni Ni Si Ni Ni Si Ni Ni Si Ni Ni Si Ni Ni Si Ni Ni Si Ni Ni Si Ni Ni Si Ni Ni Si Ni Ni Si Ni Ni Si Ni Ni Si Ni Ni Si Ni Ni Si Ni Ni Si Ni Ni Si Ni Ni Si Ni Ni Si Ni Ni Si Ni Ni Si Ni Ni Si Ni Ni Si Ni Ni Si Ni Ni Si Ni Ni Si Ni Ni Si Ni Ni Si Ni Ni Si Ni Ni Si Ni Ni Si Ni Ni Si Ni Ni Si Ni Ni Si Ni Ni Si Ni Ni Si Ni Ni Si Ni Ni Si Ni Ni Si Ni Ni Si Ni Ni Si Ni Ni Si Ni Ni Si Ni Ni Si Ni Ni Si Ni Ni Si Ni La S La S La S La S La S La S La S La S La S La S La S La S La S La S La S La S La S La S La S La S La S La S La S La S La S La S La S La S", "substrate_atoms": 168, "positions_from_the_learned_potential_A": [[-13.87, 14.53, 7.11], [-8.32, 15.7, 7.59], [-12.02, 13.1, 7.97], [-10.17, 16.43, 8.76], [-10.17, 18.66, 9.19], [-8.32, 15.0, 9.88], [-12.02, 12.53, 10.43], [-10.17, 16.21, 11.07], [-13.87, 13.93, 11.46], [-8.32, 15.58, 12.3], [-12.02, 13.31, 12.68], [-10.17, 16.98, 13.32], [-13.87, 14.53, 13.93], [-8.32, 15.76, 14.58], [-12.03, 13.12, 14.93], [-10.19, 16.32, 15.81], [-10.19, 18.61, 16.19], [-8.32, 14.96, 16.84], [-12.08, 12.46, 17.3], [-10.25, 16.17, 18.16], [-10.31, 18.71, 18.56], [-8.36, 15.47, 19.3], [-12.11, 12.93, 19.51], [-10.27, 16.8, 20.41], [-6.47, 14.53, 7.11], [-4.62, 10.79, 7.59], [-4.62, 13.1, 7.97], [-6.47, 11.51, 8.76], [-6.47, 13.74, 9.19], [-4.63, 10.08, 9.88], [-4.62, 12.53, 10.43], [-6.47, 11.3, 11.07], [-6.47, 13.93, 11.46], [-4.62, 10.67, 12.3], [-8.32, 8.4, 12.68], [-6.47, 12.07, 13.32], [-6.47, 14.53, 13.93], [-4.62, 10.85, 14.58], [-4.6, 13.14, 14.95], [-6.46, 11.5, 15.81], [-6.45, 13.8, 16.17], [-4.59, 10.19, 16.87], [-4.58, 12.62, 17.34], [-6.42, 11.5, 18.17], [-6.44, 14.01, 18.5], [-4.5, 10.89, 19.35], [-8.21, 8.36, 19.56], [-6.41, 12.25, 20.41], [-10.17, 14.53, 7.11], [-8.32, 10.79, 7.59], [-8.32, 13.1, 7.97], [-10.17, 11.51, 8.76], [-10.17, 13.74, 9.19], [-8.32, 10.08, 9.88], [-8.32, 12.53, 10.43], [-10.17, 11.3, 11.07], [-10.17, 13.93, 11.46], [-8.32, 10.67, 12.3], [-8.32, 13.31, 12.68], [-10.17, 12.07, 13.32], [-10.17, 14.53, 13.93], [-8.32, 10.85, 14.58], [-8.31, 13.14, 14.94], [-10.17, 11.46, 15.81], [-10.18, 13.75, 16.17], [-8.29, 10.11, 16.85], [-8.33, 12.53, 17.31], [-10.19, 11.37, 18.15], [-10.22, 13.88, 18.51], [-8.27, 10.71, 19.3], [-8.32, 13.09, 19.53], [-10.19, 12.07, 20.39], [-2.77, 9.62, 7.11], [-0.93, 5.88, 7.59], [-0.93, 8.19, 7.97], [-2.78, 6.6, 8.76], [-2.77, 8.83, 9.19], [-0.93, 5.17, 9.88], [-0.93, 7.62, 10.43], [-2.77, 6.39, 11.07], [-2.77, 9.02, 11.46], [-0.92, 5.75, 12.3], [-0.92, 8.4, 12.68], [-2.77, 7.16, 13.32], [-2.77, 9.62, 13.93], [-0.92, 5.94, 14.58], [-0.93, 8.22, 14.95], [-2.75, 6.64, 15.74], [-2.73, 8.94, 16.18], [-0.95, 5.08, 16.75], [-0.91, 7.63, 17.48], [-2.66, 6.24, 17.92], [-2.62, 9.47, 18.44], [-0.94, 5.37, 19.3], [-0.85, 8.94, 19.82], [-2.34, 7.36, 19.79], [-6.47, 9.62, 7.11], [-4.62, 5.88, 7.59], [-4.62, 8.19, 7.97], [-6.47, 6.6, 8.76], [-6.47, 8.83, 9.19], [-4.63, 5.17, 9.88], [-4.62, 7.62, 10.43], [-2.77, 11.3, 11.07], [-6.47, 9.02, 11.46], [-4.62, 5.75, 12.3], [-4.62, 8.4, 12.68], [-6.47, 7.16, 13.32], [-6.47, 9.62, 13.93], [-4.62, 5.94, 14.58], [-4.61, 8.24, 14.95], [-6.44, 6.6, 15.83], [-6.42, 8.92, 16.18], [-4.54, 5.25, 16.82], [-4.43, 7.77, 17.38], [-6.37, 6.79, 18.19], [-6.33, 9.22, 18.48], [-4.46, 6.14, 19.29], [-4.34, 8.55, 19.59], [-6.26, 7.6, 20.44], [0.92, 4.71, 7.11], [-12.02, 15.7, 7.59], [-12.02, 18.02, 7.97], [0.92, 1.69, 8.76], [0.92, 3.92, 9.19], [-12.02, 15.0, 9.88], [-12.02, 17.45, 10.43], [0.92, 1.48, 11.07], [0.92, 4.1, 11.46], [-12.02, 15.58, 12.3], [-12.02, 18.22, 12.68], [0.92, 2.25, 13.32], [0.92, 4.7, 13.93], [-12.02, 15.76, 14.58], [-12.03, 18.03, 14.93], [0.9, 1.55, 15.81], [0.9, 3.83, 16.17], [-12.05, 14.9, 16.83], [-12.1, 17.31, 17.3], [0.79, 1.32, 18.13], [0.79, 3.79, 18.52], [-12.14, 15.33, 19.31], [-12.16, 17.72, 19.54], [0.71, 1.81, 20.41], [-2.77, 4.71, 7.11], [-0.93, 0.96, 7.59], [-0.93, 3.28, 7.97], [0.92, 6.6, 8.76], [-2.77, 3.92, 9.19], [2.77, 5.17, 9.88], [-0.93, 2.71, 10.43], [0.92, 6.39, 11.07], [-2.77, 4.1, 11.46], [2.77, 5.75, 12.3], [-0.92, 3.48, 12.68], [0.92, 7.16, 13.32], [-2.77, 4.7, 13.93], [-0.92, 1.03, 14.58], [-0.94, 3.28, 14.93], [0.9, 6.51, 15.77], [-2.8, 3.87, 16.14], [2.74, 5.05, 16.81], [-1.03, 2.56, 17.3], [0.83, 6.05, 17.97], [-2.77, 4.1, 18.41], [2.5, 5.44, 19.35], [-1.08, 3.0, 19.58], [0.47, 7.16, 19.92], [-5.54, 8.59, 31.05], [-3.69, 11.05, 31.29], [-3.69, 11.05, 28.29], [-5.54, 8.59, 28.28], [-5.6, 8.51, 25.4], [-3.77, 10.96, 25.29], [-3.88, 10.76, 22.19], [-5.76, 8.33, 22.56], [-6.07, 12.8, 31.05], [-7.92, 10.34, 31.29], [-7.91, 10.35, 28.29], [-6.07, 12.8, 28.28], [-6.11, 12.76, 25.4], [-7.96, 10.29, 25.29], [-7.99, 10.21, 22.12], [-6.18, 12.65, 22.59], [-10.83, 16.31, 31.05], [-12.67, 13.85, 31.29], [-12.67, 13.85, 28.29], [-10.82, 16.31, 28.28], [-10.76, 16.39, 25.4], [-12.6, 13.94, 25.29], [-12.5, 14.14, 22.17], [-10.65, 16.53, 22.59], [-10.3, 12.1, 31.05], [-8.45, 14.55, 31.29], [-8.44, 14.56, 28.29], [-10.29, 12.1, 28.28], [-10.27, 12.12, 25.4], [-8.43, 14.58, 25.29], [-8.39, 14.65, 22.13], [-10.25, 12.13, 22.59], [-0.79, 5.08, 31.05], [1.06, 7.54, 31.29], [-2.63, 2.63, 28.29], [-0.79, 5.08, 28.28], [-0.79, 5.08, 25.45], [1.06, 7.53, 25.34], [-2.61, 2.63, 22.36], [-0.84, 5.07, 22.63], [-0.26, 0.87, 31.05], [1.59, 3.33, 31.29], [1.59, 3.33, 28.29], [-0.26, 0.87, 28.28], [-0.18, 0.94, 25.4], [1.66, 3.41, 25.3], [1.69, 3.64, 22.26], [-0.04, 1.08, 22.5], [-1.32, 9.29, 31.05], [-3.16, 6.83, 31.29], [-3.16, 6.84, 28.29], [-1.31, 9.29, 28.28], [-1.35, 9.25, 25.45], [-3.21, 6.79, 25.3], [-3.31, 6.66, 22.12], [-1.41, 9.19, 22.68]], "relaxed_positions_A": [[-13.87, 14.53, 7.11], [-8.32, 15.7, 7.59], [-12.02, 13.1, 7.97], [-10.17, 16.43, 8.76], [-10.17, 18.66, 9.19], [-8.32, 15.0, 9.88], [-12.02, 12.53, 10.43], [-10.17, 16.21, 11.07], [-13.87, 13.93, 11.46], [-8.32, 15.58, 12.3], [-12.02, 13.31, 12.68], [-10.17, 16.98, 13.32], [-13.87, 14.53, 13.93], [-8.32, 15.76, 14.58], [-12.03, 13.12, 14.93], [-10.18, 16.3, 15.82], [-10.19, 18.56, 16.22], [-8.32, 14.92, 16.81], [-12.09, 12.43, 17.33], [-10.25, 16.11, 18.16], [-10.32, 18.65, 18.59], [-8.35, 15.43, 19.29], [-12.11, 12.88, 19.54], [-10.26, 16.74, 20.44], [-6.47, 14.53, 7.11], [-4.62, 10.79, 7.59], [-4.62, 13.1, 7.97], [-6.47, 11.51, 8.76], [-6.47, 13.74, 9.19], [-4.63, 10.08, 9.88], [-4.62, 12.53, 10.43], [-6.47, 11.3, 11.07], [-6.47, 13.93, 11.46], [-4.62, 10.67, 12.3], [-8.32, 8.4, 12.68], [-6.47, 12.07, 13.32], [-6.47, 14.53, 13.93], [-4.62, 10.85, 14.58], [-4.6, 13.13, 14.95], [-6.46, 11.46, 15.82], [-6.45, 13.74, 16.19], [-4.6, 10.14, 16.84], [-4.59, 12.58, 17.37], [-6.43, 11.44, 18.17], [-6.43, 13.95, 18.52], [-4.51, 10.85, 19.33], [-8.19, 8.32, 19.58], [-6.39, 12.21, 20.43], [-10.17, 14.53, 7.11], [-8.32, 10.79, 7.59], [-8.32, 13.1, 7.97], [-10.17, 11.51, 8.76], [-10.17, 13.74, 9.19], [-8.32, 10.08, 9.88], [-8.32, 12.53, 10.43], [-10.17, 11.3, 11.07], [-10.17, 13.93, 11.46], [-8.32, 10.67, 12.3], [-8.32, 13.31, 12.68], [-10.17, 12.07, 13.32], [-10.17, 14.53, 13.93], [-8.32, 10.85, 14.58], [-8.32, 13.13, 14.94], [-10.17, 11.42, 15.82], [-10.18, 13.69, 16.19], [-8.29, 10.07, 16.83], [-8.33, 12.5, 17.34], [-10.19, 11.32, 18.16], [-10.23, 13.82, 18.54], [-8.27, 10.66, 19.3], [-8.32, 13.04, 19.55], [-10.19, 12.02, 20.42], [-2.77, 9.62, 7.11], [-0.93, 5.88, 7.59], [-0.93, 8.19, 7.97], [-2.78, 6.6, 8.76], [-2.77, 8.83, 9.19], [-0.93, 5.17, 9.88], [-0.93, 7.62, 10.43], [-2.77, 6.39, 11.07], [-2.77, 9.02, 11.46], [-0.92, 5.75, 12.3], [-0.92, 8.4, 12.68], [-2.77, 7.16, 13.32], [-2.77, 9.62, 13.93], [-0.92, 5.94, 14.58], [-0.93, 8.22, 14.95], [-2.75, 6.61, 15.76], [-2.73, 8.88, 16.18], [-0.94, 5.07, 16.73], [-0.91, 7.59, 17.47], [-2.66, 6.2, 17.95], [-2.64, 9.42, 18.4], [-0.94, 5.33, 19.27], [-0.86, 8.91, 19.77], [-2.33, 7.32, 19.82], [-6.47, 9.62, 7.11], [-4.62, 5.88, 7.59], [-4.62, 8.19, 7.97], [-6.47, 6.6, 8.76], [-6.47, 8.83, 9.19], [-4.63, 5.17, 9.88], [-4.62, 7.62, 10.43], [-2.77, 11.3, 11.07], [-6.47, 9.02, 11.46], [-4.62, 5.75, 12.3], [-4.62, 8.4, 12.68], [-6.47, 7.16, 13.32], [-6.47, 9.62, 13.93], [-4.62, 5.94, 14.58], [-4.62, 8.23, 14.96], [-6.44, 6.55, 15.85], [-6.43, 8.84, 16.21], [-4.53, 5.2, 16.82], [-4.44, 7.73, 17.42], [-6.37, 6.74, 18.21], [-6.31, 9.17, 18.51], [-4.48, 6.12, 19.32], [-4.31, 8.53, 19.63], [-6.22, 7.58, 20.48], [0.92, 4.71, 7.11], [-12.02, 15.7, 7.59], [-12.02, 18.02, 7.97], [0.92, 1.69, 8.76], [0.92, 3.92, 9.19], [-12.02, 15.0, 9.88], [-12.02, 17.45, 10.43], [0.92, 1.48, 11.07], [0.92, 4.1, 11.46], [-12.02, 15.58, 12.3], [-12.02, 18.22, 12.68], [0.92, 2.25, 13.32], [0.92, 4.7, 13.93], [-12.02, 15.76, 14.58], [-12.02, 18.02, 14.93], [0.91, 1.52, 15.82], [0.9, 3.78, 16.2], [-12.04, 14.87, 16.8], [-12.1, 17.28, 17.33], [0.79, 1.27, 18.14], [0.8, 3.74, 18.55], [-12.14, 15.29, 19.31], [-12.16, 17.66, 19.58], [0.72, 1.78, 20.44], [-2.77, 4.71, 7.11], [-0.93, 0.96, 7.59], [-0.93, 3.28, 7.97], [0.92, 6.6, 8.76], [-2.77, 3.92, 9.19], [2.77, 5.17, 9.88], [-0.93, 2.71, 10.43], [0.92, 6.39, 11.07], [-2.77, 4.1, 11.46], [2.77, 5.75, 12.3], [-0.92, 3.48, 12.68], [0.92, 7.16, 13.32], [-2.77, 4.7, 13.93], [-0.92, 1.03, 14.58], [-0.92, 3.27, 14.92], [0.91, 6.48, 15.78], [-2.79, 3.82, 16.15], [2.74, 5.03, 16.79], [-1.01, 2.54, 17.32], [0.85, 6.03, 17.99], [-2.75, 4.03, 18.4], [2.52, 5.41, 19.34], [-1.08, 2.95, 19.6], [0.45, 7.12, 19.94], [-5.55, 8.59, 31.1], [-3.7, 11.04, 31.34], [-3.7, 11.05, 28.34], [-5.55, 8.59, 28.33], [-5.63, 8.49, 25.45], [-3.78, 10.94, 25.32], [-3.84, 10.75, 22.2], [-5.75, 8.3, 22.59], [-6.08, 12.8, 31.1], [-7.93, 10.34, 31.34], [-7.92, 10.34, 28.34], [-6.08, 12.8, 28.33], [-6.12, 12.74, 25.45], [-7.97, 10.28, 25.31], [-7.99, 10.18, 22.14], [-6.19, 12.62, 22.6], [-10.84, 16.31, 31.1], [-12.68, 13.85, 31.34], [-12.68, 13.85, 28.34], [-10.83, 16.31, 28.33], [-10.76, 16.39, 25.45], [-12.6, 13.95, 25.31], [-12.55, 14.1, 22.19], [-10.65, 16.51, 22.62], [-10.31, 12.1, 31.1], [-8.46, 14.55, 31.34], [-8.45, 14.55, 28.34], [-10.3, 12.1, 28.33], [-10.28, 12.11, 25.45], [-8.43, 14.58, 25.3], [-8.42, 14.61, 22.14], [-10.26, 12.11, 22.62], [-0.8, 5.08, 31.1], [1.05, 7.53, 31.34], [-2.64, 2.62, 28.34], [-0.8, 5.08, 28.33], [-0.79, 5.1, 25.5], [1.06, 7.54, 25.38], [-2.62, 2.61, 22.39], [-0.83, 5.07, 22.7], [-0.27, 0.87, 31.1], [1.58, 3.32, 31.34], [1.58, 3.33, 28.34], [-0.27, 0.87, 28.33], [-0.18, 0.95, 25.45], [1.65, 3.42, 25.33], [1.69, 3.63, 22.3], [-0.04, 1.1, 22.54], [-1.33, 9.29, 31.1], [-3.17, 6.83, 31.34], [-3.17, 6.83, 28.34], [-1.32, 9.29, 28.33], [-1.36, 9.24, 25.52], [-3.22, 6.78, 25.34], [-3.28, 6.65, 22.2], [-1.39, 9.19, 22.76]], "largest_force_eV_per_A": 0.012}, "notes_on_the_results": {"known_limit": "Where a line on other endings gives only their values, their warnings weren't printed. Such an ending may have a field, charge in its bands, next to no gap or rearranged atoms, as about half of those in a test of junctions did. "}, "run_times": ["structure search with the learned potential PET-MAD and D3 (224 atoms): 420 s on 16 vCPUs (AMD EPYC).", "r²SCAN+rVV10 relaxation of a slab in our DFT code, 7 runs (56 to 224 atoms): 48 to 2,766 s each on 16 vCPUs (AMD EPYC, Intel Xeon).", "r²SCAN+rVV10 single point of a slab in our DFT code, 3 runs (224 atoms): 458 to 815 s each on 60 vCPUs (AMD EPYC).", "r²SCAN+rVV10 single point of a slab in our DFT code, 4 runs (56 to 168 atoms): 50 to 920 s each on 16 vCPUs (AMD EPYC, Intel Xeon)."]}